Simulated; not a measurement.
{"formula": "Ca2TiTaO6", "space_group": "C2/m", "property": "magnetic ordering temperature, exchange couplings and magnons", "method": {"name": "r²SCAN+U (U = 1.4 eV on Ti) fit to collinear orders' energies, with a classical Monte Carlo", "program": "The DFT code and UppASD 6.0.2", "known_error": "On oxides and fluorides with a U it was mostly too low, and came within a quarter of the measured ordering temperature for 7 of 9 in our first test but only 1 of 11 in a second, where it gave 0.1 to 2 times the measured one, and it was far too high for a ferromagnetic iodide."}, "notes": ["The couplings are from the energies of collinear orders, with the relaxed crystal held. 18 runs were made, in cells of up to 40 atoms. The k-meshes have 36 to 96 points.", "The Curie–Weiss temperature is much rougher than an ordering temperature, and can have the wrong sign where couplings compete.", "A coupling's neighbours are the number of such pairs that an atom of its first site has, on average.", "With the same couplings, quantum spins S would have mean-field and Curie–Weiss temperatures (S + 1)/S times as large as these classical ones.", "With a U the couplings and magnons may still be too strong. Classical spins order too low, which can hide that in the temperature.", "The values leave out spin–orbit coupling.", "The remaining notes are on the crystal's structure and ground state.", "r²SCAN+U can choose the wrong magnetic order, or give one to a crystal that really has none.", "A U can give moments to a compound with one d electron that really has none, as it does the metal SrVO₃, and VO₂, whose ions really pair."], "caution": "Some of these results are doubtful; see the notes after them.", "structure": {"cell": {"a": 9.51, "b": 5.59, "c": 5.57, "beta": 126.03}, "sites": [["Ca", "4i", 0.25, 0, 0.7695], ["Ti", "2a", 0, 0, 0], ["Ta", "2d", 0, 0.5, 0.5], ["O", "4i", 0.2504, 0, 0.3496], ["O", "8j", 0.0551, 0.2539, 0.7984]], "relaxed_in": "r²SCAN+U (U = 1.4 eV on Ti)", "starting_structure": "a calculated one from the Alexandria database"}, "values": {"neel_temperature_K": 21, "mean_field_temperature_K": 58, "curie_weiss_temperature_K": -76, "model_keeps_the_order": true, "magnon_bandwidth_meV": 30, "fastest_magnon_speed_km_per_s": 20, "mean_spins_with_what_they_induce_μB": {"Ti": 1.0}, "chief_couplings": [{"pair": "Ti–Ti", "distance_Å": 5.51, "neighbours": 4, "spins": "half opposed", "J_meV": 0.03}, {"pair": "Ti–Ti", "distance_Å": 5.51, "neighbours": 4, "spins": "half opposed", "J_meV": 0.01}, {"pair": "Ti–Ti", "distance_Å": 5.57, "neighbours": 2, "spins": "opposed", "J_meV": -3.5}, {"pair": "Ti–Ti", "distance_Å": 5.59, "neighbours": 2, "spins": "opposed", "J_meV": -5.18}, {"pair": "Ti–Ti", "distance_Å": 7.89, "neighbours": 4, "spins": "parallel", "J_meV": -0.58}]}, "ground_state": {"method": "r²SCAN+U", "program": "dft", "energy_above_hull_meV_per_atom": 8, "magnetic_order": "antiferromagnetic"}, "notes_on_the_results": {"notes": ["They are fitted to E = −Σ J e·e over pairs of unit vectors, so a positive J favours parallel spins. There are 6 couplings, out to 7.9 Å, which take in those of longer bonds. Of the couplings, 1 is too small to tell from none, and taken as none. The fit misses the energies by 0.01 meV per spin, where those energies span 17 meV per spin.", "All of one atom's couplings add up to: Ti +15.0 meV. In such a sum each counts as positive where it favours this order. In the model, parallel spins lie 17 meV per spin above this order, with the structure held.", "In the model this order is stable against every small turn, so no spiral, canting or other order lies lower.", "In one direction its order has next to no stiffness, since its layers or chains are hardly coupled or since couplings cancel, and a lone layer or chain of such spins never quite orders. So the Monte Carlo's figure is only an estimate: the temperature at which the order spreads across the finite sample that was simulated, or across one of its layers. Whether and where the real crystal orders would depend on its anisotropy and on quantum fluctuations, which are left out.", "The magnons are from linear spin-wave theory without anisotropy. The long waves' speed in the slowest direction couldn't be settled.", "The remaining notes are on the crystal's structure and ground state.", "The crystal lies 8 meV per atom above another structure of this formula, one from the Materials Project in space group P2_1/m."]}, "run_times": {"this_property": ["r²SCAN+U single point, 18 runs (spin-polarised): from 13 s (20 atoms, 81 k-points) to 60 s (40 atoms, 48 k-points) on 16 vCPUs, summing to 7.8 min.", "UppASD, classical Heisenberg Monte Carlo temperature scan with the model's ground state and spin waves (2 spins and 16 couplings per cell, supercells of some thousands of spins): 51 s on 16 vCPUs (AMD EPYC).", "Together these used 2.3 vCPU-hours."]}}